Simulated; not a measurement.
{"formula": "MgHfTi", "space_group": "P4/nmm", "property": "Bader charges", "method": {"name": "r²SCAN, with Bader's analysis of the density", "program": "our DFT code", "known_error": "In our tests on over 100 crystals, our DFT code's and VASP's mean charges of an element differed by 0.01 e in the median, and by about 0.3 e at most, in perchlorates, where our DFT code's match a calculation with all the electrons."}, "notes": ["A Bader charge is not an oxidation state: in a salt it's usually smaller, and in an alloy it also counts how the atoms share the space.", "Our own script averages the atoms' charges, and gives any maximum of the density on a bond between two like atoms of a non-metal or metalloid to those atoms.", "Electrons between the atoms, as in an electride, count as an atom's unless the density has a maximum there.", "The values leave out spin–orbit coupling."], "caution": "The crystal's structure or ground state is in some doubt; see the notes after the results.", "structure": {"origin_choice": 2, "cell": {"a": 3.012, "c": 13.689}, "sites": [["Mg", "2c", 0.25, 0.25, 0.0904], ["Hf", "2c", 0.25, 0.25, 0.7257], ["Ti", "2c", 0.25, 0.25, 0.4242]], "relaxed_in": "r²SCAN", "starting_structure": "a calculated one from the Alexandria database"}, "values": {"mean_charges_e": {"Mg": 0.77, "Hf": -1.11, "Ti": 0.34}, "mean_basin_volumes_Å3": {"Mg": 14.3, "Hf": 31.7, "Ti": 16.2}}, "ground_state": {"method": "r²SCAN", "program": "our DFT code", "energy_above_hull_meV_per_atom": 55, "magnetic_order": "antiferromagnetic", "kind_of_order_is_decided_in_this_method": false}, "notes_on_the_results": {"notes": ["The remaining notes are on the crystal's structure and ground state.", "The crystal's relaxation began in space group Cmme with 6 atoms in the primitive cell, and ended within 0.03 Å of the higher symmetry of space group P4/nmm.", "The magnetic order is undecided, since the lowest states are too close to rank with confidence. DFT often gives a metal weak moments that the real one lacks, so this one's may not be real."]}, "run_times": {"this_property": ["Our DFT code, r²SCAN single point with Bader charges (12 atoms, 392 k-points, spin-polarised): 45 s on 16 vCPUs (AMD EPYC)."]}}